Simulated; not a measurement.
{"formula": "YAgZrS4", "space_group": "Imma", "property": "large polarons", "method": {"name": "r²SCAN, by Fröhlich's model and Feynman's solution of it, from the band masses, the Born charges and the vibrations at Γ", "program": "dft", "known_error": "In our tests on six simple semiconductors and halides, the electrons' coupling lay within 20% of the value that follows from measurements in five (listed by Devreese, arXiv:cond-mat/0004497) and was half of it in CuCl (whose measured phonon we took from memory), and holes, edges of d or f bands and compounds of Pb, Bi or Po weren't tested."}, "notes": ["Masses are in electron masses, at the polar phonons' energy from each band edge, and α is the Fröhlich coupling. The model leaves out short-range forces, which can trap a carrier whatever its α.", "The remaining notes are on the crystal's structure and ground state.", "r²SCAN puts Cu's and Ag's filled d levels too high, so such a compound's gap is typically 0.6 to 1.1 eV too narrow, and can close."], "caution": "Some of these results are doubtful; see the notes after them.", "values": {"electron_frohlich_coupling": 1.1, "electron_polaron_binding_meV": 39, "electron_polaron_mass_m_e": 0.48, "hole_frohlich_coupling": 1.31, "hole_polaron_binding_meV": 47, "hole_polaron_mass_m_e": 0.67, "mean_longitudinal_polar_phonon_meV": 35}, "structure": {"cell": {"a": 7.612, "b": 7.895, "c": 11.025}, "sites": [["Ag", "4e", 0, 0.25, 0.6283], ["Y", "4a", 0, 0, 0], ["Zr", "4c", 0.25, 0.25, 0.25], ["S", "8h", 0, 0.0256, 0.2485], ["S", "8i", 0.243, 0.25, 0.0181]], "relaxed_in": "r²SCAN", "starting_structure": "a calculated one from the Alexandria database"}, "ground_state": {"method": "r²SCAN", "program": "dft", "energy_above_hull_meV_per_atom": 0, "magnetic_order": "none"}, "notes_on_the_results": {"notes": ["ε∞ is 7.32 and ε₀ is 21.3, and 1/ε∞ − 1/ε₀, as a mean over directions, is 0.0876. The longitudinal polar modes that screen most lie between 27 and 43 meV.", "Electrons, at Γ: the conductivity mass is 0.39, and α uses ⟨√m⟩² = 0.40. Summed over the polar modes, α is 1.10, and with a mean phonon of 35 meV the length √(ħ/2mω) is 16.4 Å. The polaron is bound by 39.3 meV, and its mass is 0.48.", "Holes, at Γ: the conductivity mass is 0.48, and α uses ⟨√m⟩² = 0.60. Summed over the polar modes, α is 1.31, and with a mean phonon of 35 meV the length √(ħ/2mω) is 13.5 Å. The polaron is bound by 46.9 meV, and its mass is 0.67. With the band's anisotropy, the coupling is taken to add to the polaron's mass as α = 1.78 would in a round band. By direction and band, the masses run from about 0.22 to 1.9 or more, so one mass stands for them only roughly.", "With so narrow a calculated gap, ε∞ and a light band's mass can be far off, and the polarons' values with them."]}, "run_times": {"this_property": ["r²SCAN DFPT Γ-point phonons, permittivity and Born charges with their ground state (14 atoms, 72 k-points, 6×6×6 k-mesh for the density and further k-points of its own for the field's response): 3.2 min on 16 vCPUs (Intel Xeon).", "r²SCAN single point with band energies (14 atoms, 72 k-points, bands at 56 k-points): 6 s on 16 vCPUs (Intel Xeon).", "Together these used 52 vCPU-minutes."]}}